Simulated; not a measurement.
{"formula": "AcUN3", "space_group": "Pm-3m", "property": "refractive index and optical absorption", "method": {"name": "r²SCAN by independent particles, moved to HSE06's gap, without excitons, local fields, phonons or spin–orbit coupling", "program": "dft", "known_error": "In our tests on 54 crystals with direct gaps over 1.2 eV, it missed the refractive index measured below the gap by 3% on average, while Abbe numbers were about a quarter too high, and absorption near the edge was often only half the measured."}, "notes": ["With an empty 5f shell, the real absorption can begin far under HSE06's gap. UO₃'s begins about 1 eV under it (Wei et al., Chem. Sci. 16, 6744, 2025), and uranyl salts absorb from 2.5 eV (Skrodzki et al., Sci. Rep. 8, 11629, 2018), though our HSE06 gives UO₂F₂ a gap of 5.0 eV. If p, d or f levels of uranium form a band edge, spin–orbit coupling mixes them, which can brighten a weak or forbidden transition, though not one that parity forbids. r²SCAN misplaces the f levels of uranium, so the transitions from or to them are unreliable.", "The onsets share the error of HSE06's gap. In our three tests on gaps that end in an empty f level, HSE06 without spin–orbit coupling lay 0 to 1.1 eV above the measured optical gap.", "The remaining notes are on the crystal's structure and ground state.", "In our tests against measurement, r²SCAN bound U₂N₃ too strongly, by 0.12 to 0.15 eV per atom, though it had UN's formation energy right.", "The gap in r²SCAN is typically 20 to 30% too narrow, by our tests.", "With spin–orbit coupling a gap in r²SCAN is usually too narrow, so it needn't be nearer the real one than the gap without."], "caution": "Some of these results are doubtful; see the notes after them.", "values": {"refractive_index_at_long_wavelengths": 3.04, "electronic_permittivity": 9.23, "refractive_index_at_589_nm": 3.49, "abbe_number": null, "onset_of_direct_absorption_at_1_per_μm_eV": 2.4, "onset_above_band_gap_eV": 0.29, "onset_of_direct_absorption_at_10_per_μm_eV": 2.56, "direct_absorption_at_589_nm_per_μm": 0, "efficiency_of_an_ideal_solar_cell_0.5_μm_thick_by_direct_absorption_percent": 13.8}, "structure": {"cell": {"a": 4.309}, "sites": [["Ac", "1a", 0, 0, 0], ["U", "1b", 0.5, 0.5, 0.5], ["N", "3c", 0, 0.5, 0.5]], "relaxed_in": "r²SCAN", "starting_structure": "a calculated one from the Open Quantum Materials Database"}, "ground_state": {"method": "r²SCAN", "program": "dft", "energy_above_hull_meV_per_atom": 52, "magnetic_order": "none"}, "notes_on_the_results": {"notes": ["Every transition is moved up by 0.75 eV, which makes the least direct gap 2.11 eV, as in HSE06. That is also its band gap.", "The transition across r²SCAN's least direct gap, at Γ, is forbidden or nearly so: its Kane energy 2|p|²/m is under 0.01 eV. The first transition at that point whose mean Kane energy is 1 eV or more lies 2.69 eV higher.", "Up to 9 eV, the mean ε₂, smoothed by 0.1 eV, has peaks of 9.9 at 2.9 eV, 14 at 5.5 eV and 11 at 7.2 eV.", "The index rises by 0.8697 from 656 to 486 nm, for an Abbe number of 2.9, which doesn't count, since the crystal absorbs at or near those wavelengths.", "Sunlight (AM1.5G) offers 12.3 mA/cm² above the band gap of 2.11 eV, of which a film 500 nm thick on a mirror, with no reflection at its front, absorbs 8.3. With only the radiative loss of a perfect absorber with that gap, a film's efficiency would be 13.8%.", "Spin–orbit coupling, which is left out, narrows the least direct gap by 0.21 eV, and may move the onsets by as much. The absorption at 589 nm could then be much stronger. A solar cell's efficiency could be far from this one.", "The remaining notes are on the crystal's structure and ground state.", "The crystal lies 52 meV per atom above another structure of this formula, one built by analogy with a form of LaUN₃, in space group Pnma."]}, "run_times": {"this_property": ["HSE06 single point (5 atoms, 256 k-points): 52 s on 16 vCPUs (Intel Xeon).", "r²SCAN single point with independent-particle optics, 2 runs (5 atoms, 256 k-points): 5 s (1 k-point for the optics, 32 empty bands) and 25 s (42 empty bands, k·p interpolation between the k-points) on 4 vCPUs (AMD EPYC).", "Together these used 16 vCPU-minutes."]}}